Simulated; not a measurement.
{"formula": "V2SiO4", "space_group": "Pnma", "property": "phonon spectrum", "method": {"name": "harmonic phonons by finite displacements in r²SCAN+U", "program": "The DFT code for the forces and phonopy 4.13 for the interpolation, with our own scripts for the force constants and sums", "known_error": "In our tests of r²SCAN on magnetic insulators, mostly with a U, the highest optical frequency at Γ, without any longitudinal shift, was typically 1% from the measured one and at worst 35% (17 crystals), and the entropy, which lacks the spins' part, up to 22% too low (4)."}, "notes": ["The force constants are from frozen waves at 8 distinct wavevectors, on a superlattice that is at least 9 Å across.", "Its magnetic state has less symmetry than its space group, as has any distortion that comes with it, which can split modes, and where it makes two kinds of one named point, the softer is listed.", "The LO–TO splitting is from Born charges and ε∞ found by perturbation theory with PBEsol+U, on the crystal as relaxed in PBEsol+U, with a U of 2.4 eV on V, so the longitudinal modes and the highest frequency are less sure than the rest.", "The optical frequencies at Γ are without the shift of the longitudinal modes.", "On a superlattice under 10 Å across the displacements may be off by 5% or more, since it has few of the long waves on which they rest.", "The sums over the modes are given whether or not the crystal survives to each temperature, and leave out anharmonicity, thermal expansion and the spins' part.", "An instability between the calculated wavevectors could be missed, as could a weak one to a uniform strain.", "The Debye temperature is that of a Debye spectrum with the same mean frequency, and can lie far from the usual one, which rests on the sound waves.", "The dispersion's lines are in the reciprocal axes of the conventional cell, and run from Γ up to the wave that doubles the primitive cell. A point with * is interpolated, which is least sure for the lowest branches, and can make a real mode imaginary. At ζ = 0 the longitudinal modes have their shift for that direction. On a superlattice under 10 Å across, a low mode with * can be off by half or more, as one was in our test of HfVGe.", "Wavevectors q are in the reciprocal axes of the conventional cell.", "The remaining notes are on the crystal's structure and ground state.", "A non-collinear magnetic order, of which none was calculated, may be lower.", "In our tests on oxides, the gap in r²SCAN with a U missed measured ones by 0.5 eV on average, and was about as often too wide as too narrow.", "r²SCAN+U can choose the wrong magnetic order, or give one to a crystal that really has none."], "caution": "The crystal's structure or ground state is in some doubt; see the notes after the results.", "values": {"has_imaginary_modes": false, "highest_frequency_cm-1": 1029, "optical_frequencies_at_gamma_cm-1": [103, 124, 140, 155, 166, 168, 170, 193, 195, 198, 207, 213, 218, 227, 228, 231, 235, 250, 256, 265, 285, 289, 290, 297, 308, 308, 316, 320, 331, 344, 345, 346, 352, 366, 367, 372, 374, 378, 378, 381, 383, 390, 393, 400, 401, 441, 447, 449, 452, 455, 459, 474, 479, 481, 492, 504, 512, 527, 541, 545, 549, 553, 562, 573, 589, 819, 820, 826, 826, 848, 854, 856, 867, 873, 874, 882, 916, 954, 956, 958, 965], "highest_longitudinal_frequency_at_gamma_cm-1": 1029, "frequencies_at_zone_boundary_cm-1": {"q = (1/2, 0, 0)": [60, 60, 70, 70, 106, 106, 159, 159, 188, 188, 193, 193, 199, 199, 210, 210, 219, 219, 230, 230, 259, 259, 284, 284, 292, 292, 297, 297, 316, 316, 319, 319, 346, 346, 361, 361, 367, 367, 373, 373, 379, 379, 384, 384, 392, 392, 404, 404, 444, 444, 450, 450, 455, 455, 480, 480, 487, 487, 520, 520, 544, 544, 550, 550, 555, 555, 584, 584, 820, 820, 825, 825, 851, 851, 869, 869, 880, 880, 919, 919, 954, 954, 963, 963], "q = (0, 1/2, 0)": [105, 105, 126, 126, 134, 134, 146, 146, 161, 161, 162, 162, 194, 194, 223, 223, 229, 229, 237, 237, 251, 251, 274, 274, 278, 278, 317, 317, 318, 318, 332, 332, 340, 340, 350, 350, 368, 368, 373, 373, 378, 378, 381, 381, 386, 386, 391, 391, 439, 439, 452, 452, 467, 467, 479, 479, 499, 499, 515, 515, 545, 545, 550, 550, 563, 563, 567, 567, 822, 822, 824, 824, 847, 847, 850, 850, 910, 910, 916, 916, 956, 956, 958, 958], "q = (1/2, 1/2, 0)": [109, 109, 114, 114, 141, 141, 144, 144, 163, 163, 166, 166, 208, 208, 214, 214, 229, 229, 234, 234, 247, 247, 250, 250, 310, 310, 310, 310, 324, 324, 326, 326, 342, 342, 346, 346, 371, 371, 372, 372, 380, 380, 380, 380, 386, 386, 389, 389, 441, 441, 445, 445, 474, 474, 477, 477, 503, 503, 507, 507, 546, 546, 548, 548, 566, 566, 566, 566, 823, 823, 823, 823, 848, 848, 849, 849, 912, 912, 914, 914, 957, 957, 957, 957], "q = (1/2, 0, 1/2)": [128, 128, 130, 130, 154, 154, 156, 156, 167, 167, 173, 173, 189, 189, 197, 197, 226, 226, 235, 235, 249, 249, 255, 255, 286, 286, 288, 288, 312, 312, 331, 331, 333, 333, 334, 334, 351, 351, 383, 383, 389, 389, 390, 390, 399, 399, 404, 404, 453, 453, 469, 469, 471, 471, 475, 475, 495, 495, 501, 501, 505, 505, 521, 521, 588, 588, 597, 597, 821, 821, 827, 827, 856, 856, 865, 865, 870, 870, 877, 877, 968, 968, 1018, 1018], "q = (0, 0, 1/2)": [128, 128, 139, 139, 156, 156, 157, 157, 162, 162, 169, 169, 189, 189, 197, 197, 225, 225, 239, 239, 245, 245, 250, 250, 290, 290, 292, 292, 311, 311, 329, 329, 333, 333, 337, 337, 350, 350, 383, 383, 387, 387, 396, 396, 399, 399, 401, 401, 453, 453, 465, 465, 469, 469, 480, 480, 495, 495, 500, 500, 509, 509, 521, 521, 579, 579, 604, 604, 821, 821, 827, 827, 853, 853, 868, 868, 870, 870, 877, 877, 968, 968, 1018, 1018], "q = (1/2, 1/2, 1/2)": [135, 135, 135, 135, 169, 169, 169, 169, 177, 177, 177, 177, 204, 204, 204, 204, 224, 224, 224, 224, 245, 245, 245, 245, 280, 280, 280, 280, 316, 316, 316, 316, 339, 339, 339, 339, 364, 364, 364, 364, 392, 392, 392, 392, 397, 397, 397, 397, 466, 466, 466, 466, 479, 479, 479, 479, 494, 494, 494, 494, 511, 511, 511, 511, 585, 585, 585, 585, 824, 824, 824, 824, 854, 854, 854, 854, 890, 890, 890, 890, 985, 985, 985, 985], "q = (0, 1/2, 1/2)": [143, 143, 144, 144, 162, 162, 163, 163, 175, 175, 182, 182, 198, 198, 204, 204, 209, 209, 235, 235, 245, 245, 251, 251, 278, 278, 284, 284, 309, 309, 321, 321, 333, 333, 345, 345, 362, 362, 368, 368, 391, 391, 391, 391, 398, 398, 399, 399, 463, 463, 470, 470, 474, 474, 483, 483, 492, 492, 492, 492, 513, 513, 513, 513, 578, 578, 591, 591, 823, 823, 826, 826, 850, 850, 858, 858, 888, 888, 892, 892, 982, 982, 988, 988]}, "dispersion_cm-1": {"(ζ, 0, 0)": {"ζ = 0": [0, 0, 0, 103, 124, 140, 155, 166, 168, 170, 193, 195, 198, 207, 213, 218, 227, 228, 231, 235, 250, 256, 265, 285, 289, 290, 297, 308, 308, 316, 320, 331, 344, 345, 346, 366, 367, 372, 373, 374, 378, 378, 381, 387, 390, 393, 400, 408, 441, 447, 449, 452, 455, 459, 474, 479, 481, 500, 512, 527, 540, 545, 546, 549, 553, 563, 573, 589, 819, 820, 826, 826, 848, 854, 867, 873, 874, 882, 914, 916, 954, 957, 958, 965], "ζ = 1/4*": [31, 35, 54, 88, 104, 148, 149, 165, 172, 175, 192, 196, 199, 207, 209, 218, 222, 222, 230, 233, 254, 264, 268, 286, 290, 293, 296, 304, 308, 317, 320, 326, 345, 345, 352, 366, 366, 369, 373, 373, 378, 379, 381, 386, 390, 393, 401, 407, 442, 446, 449, 452, 455, 457, 479, 480, 481, 496, 515, 525, 542, 546, 548, 549, 554, 559, 578, 588, 820, 821, 825, 826, 849, 853, 868, 871, 877, 882, 916, 917, 954, 955, 960, 965], "ζ = 1/2": [60, 60, 70, 70, 106, 106, 159, 159, 188, 188, 193, 193, 199, 199, 210, 210, 219, 219, 230, 230, 259, 259, 284, 284, 292, 292, 297, 297, 316, 316, 319, 319, 346, 346, 361, 361, 367, 367, 373, 373, 379, 379, 384, 384, 392, 392, 404, 404, 444, 444, 450, 450, 455, 455, 480, 480, 487, 487, 520, 520, 544, 544, 550, 550, 555, 555, 584, 584, 820, 820, 825, 825, 851, 851, 869, 869, 880, 880, 919, 919, 954, 954, 963, 963]}, "(0, ζ, 0)": {"ζ = 0": [0, 0, 0, 103, 124, 140, 155, 167, 168, 170, 193, 195, 198, 207, 214, 218, 227, 228, 231, 235, 251, 256, 265, 285, 289, 290, 297, 308, 308, 316, 320, 331, 344, 346, 346, 352, 367, 371, 372, 375, 378, 378, 381, 383, 393, 399, 400, 401, 441, 447, 449, 452, 455, 459, 474, 479, 492, 504, 512, 527, 538, 541, 545, 549, 553, 562, 573, 589, 819, 820, 826, 826, 848, 854, 856, 873, 874, 882, 916, 930, 954, 955, 958, 965], "ζ = 1/4*": [53, 65, 92, 112, 133, 135, 150, 157, 160, 171, 177, 193, 194, 203, 220, 222, 226, 227, 235, 241, 244, 253, 257, 258, 302, 304, 305, 308, 316, 318, 325, 329, 342, 344, 346, 350, 365, 371, 374, 375, 376, 379, 379, 383, 391, 393, 393, 397, 440, 442, 450, 453, 461, 466, 472, 480, 489, 508, 514, 522, 541, 544, 548, 550, 554, 562, 570, 583, 820, 821, 824, 826, 847, 849, 851, 862, 889, 897, 919, 927, 955, 956, 957, 963], "ζ = 1/2": [105, 105, 126, 126, 134, 134, 146, 146, 161, 161, 162, 162, 194, 194, 223, 223, 229, 229, 237, 237, 251, 251, 274, 274, 278, 278, 317, 317, 318, 318, 332, 332, 340, 340, 350, 350, 368, 368, 373, 373, 378, 378, 381, 381, 386, 386, 391, 391, 439, 439, 452, 452, 467, 467, 479, 479, 499, 499, 515, 515, 545, 545, 550, 550, 563, 563, 567, 567, 822, 822, 824, 824, 847, 847, 850, 850, 910, 910, 916, 916, 956, 956, 958, 958]}, "(0, 0, ζ)": {"ζ = 0": [0, 0, 0, 103, 124, 140, 155, 166, 168, 170, 194, 195, 198, 207, 213, 218, 227, 228, 231, 235, 250, 256, 265, 285, 289, 290, 297, 308, 308, 316, 320, 331, 344, 345, 351, 352, 366, 367, 372, 374, 378, 378, 381, 383, 390, 393, 401, 424, 443, 447, 449, 452, 455, 459, 475, 479, 481, 492, 504, 512, 528, 541, 549, 553, 562, 573, 589, 601, 819, 823, 826, 826, 848, 854, 856, 867, 873, 874, 882, 916, 955, 958, 965, 1029], "ζ = 1/4*": [77, 81, 116, 124, 138, 149, 150, 155, 169, 172, 177, 193, 199, 203, 208, 211, 213, 232, 236, 237, 242, 246, 248, 261, 277, 293, 304, 307, 307, 314, 321, 327, 340, 340, 343, 352, 353, 356, 381, 382, 386, 387, 388, 390, 394, 394, 397, 413, 445, 448, 459, 467, 467, 469, 472, 478, 480, 486, 496, 507, 519, 521, 534, 539, 572, 583, 600, 602, 821, 823, 824, 828, 850, 855, 857, 868, 872, 874, 880, 893, 961, 967, 988, 1028], "ζ = 1/2": [128, 128, 139, 139, 156, 156, 157, 157, 162, 162, 169, 169, 189, 189, 197, 197, 225, 225, 239, 239, 245, 245, 250, 250, 290, 290, 292, 292, 311, 311, 329, 329, 333, 333, 337, 337, 350, 350, 383, 383, 387, 387, 396, 396, 399, 399, 401, 401, 453, 453, 465, 465, 469, 469, 480, 480, 495, 495, 500, 500, 509, 509, 521, 521, 579, 579, 604, 604, 821, 821, 827, 827, 853, 853, 868, 868, 870, 870, 877, 877, 968, 968, 1018, 1018]}}, "density_of_states": {"bin_width_cm-1": 100, "percent_of_modes": [1, 15, 16, 24, 13, 11, 0, 0, 13, 5, 1]}, "mean_frequency_cm-1": 443, "mean_frequency_by_element_cm-1": {"V": 252, "Si": 581, "O": 504}, "debye_temperature_of_the_mean_frequency_K": 851, "widest_gap_cm-1": 215, "branch_groups": [{"branches": 48, "range_cm-1": [0, 424], "kinetic_energy_percent": {"V": 48, "O": 42, "Si": 10}}, {"branches": 20, "range_cm-1": [439, 604], "kinetic_energy_percent": {"O": 84, "Si": 10}}, {"branches": 4, "range_cm-1": [819, 828], "kinetic_energy_percent": {"O": 98}}, {"branches": 8, "range_cm-1": [846, 930], "kinetic_energy_percent": {"O": 59, "Si": 40}}, {"branches": 4, "range_cm-1": [954, 1029], "kinetic_energy_percent": {"O": 55, "Si": 45}}], "zero_point_energy_meV_per_atom": 82.5, "vibrational_free_energy_meV_per_atom": {"50 K": 82, "100 K": 82, "200 K": 76, "298 K": 64, "600 K": -7, "1000 K": -153}, "vibrational_entropy_J_per_K_mol_atoms": {"50 K": 0.5, "100 K": 2.6, "200 K": 8.9, "298 K": 14.9, "600 K": 29.0, "1000 K": 40.8}, "isochoric_heat_capacity_J_per_K_mol_atoms": {"50 K": 1.3, "100 K": 5.5, "200 K": 12.9, "298 K": 17.2, "600 K": 22.3, "1000 K": 23.9}, "isochoric_specific_heat_at_298_K_J_per_g_K": 0.621, "mean_on_site_force_constant_N_per_m": {"V": 223, "Si": 712, "O": 290}, "rms_displacement_along_one_axis_at_298_K_Å": {"V": 0.065, "Si": 0.061, "O": 0.073}, "rms_displacement_along_one_axis_at_0_K_Å": {"V": 0.04, "Si": 0.04, "O": 0.052}, "rms_displacement_by_axis_at_298_K_Å": {"V": {"a": 0.067, "b": 0.066, "c": 0.063}, "Si": {"a": 0.064, "b": 0.063, "c": 0.055}, "O": {"a": 0.075, "b": 0.074, "c": 0.069}}}, "structure": {"cell": {"a": 10.484, "b": 6.076, "c": 4.862}, "sites": [["V", "4a", 0, 0, 0], ["V", "4c", 0.2274, 0.25, 0.494], ["Si", "4c", 0.4053, 0.25, 0.9281], ["O", "4c", 0.05, 0.25, 0.7066], ["O", "4c", 0.405, 0.25, 0.2605], ["O", "8d", 0.1614, 0.5362, 0.2786]], "relaxed_in": "r²SCAN+U (U = 1 eV on V)", "starting_structure": "a calculated one from the Alexandria database"}, "ground_state": {"method": "r²SCAN+U", "program": "dft", "energy_above_hull_meV_per_atom": 27, "magnetic_order": "antiferromagnetic", "kind_of_order_is_decided_in_this_method": false}, "notes_on_the_results": {"notes": ["The zone's boundary is listed only where a wave doubles the cell. The softest mode there has 52% of its kinetic energy on V, 33% on O and 14% on Si, and moves the atoms mostly along b.", "The forces are those of its calculated antiferromagnetic order at 0 K.", "The remaining notes are on the crystal's structure and ground state.", "The crystal lies 27 meV per atom above another structure of this formula, one from the Materials Project in space group Fd-3m.", "The magnetic order is undecided, since the lowest states are too close to rank with confidence.", "In its magnetic order, a distortion shifts atoms by up to 0.04 Å, which is averaged out in the structure that is given."]}, "run_times": {"this_property": ["r²SCAN+U single point, 192 runs (spin-polarised): from 34 s (28 atoms, 96 k-points) to 5.0 min (56 atoms, 48 k-points) on 16 vCPUs, summing to 5.9 h.", "PBEsol+U single point (28 atoms, 36 k-points, spin-polarised): 49 s on 4 vCPUs (AMD EPYC).", "PBEsol+U single point (28 atoms, 126 k-points, spin-polarised): 26 s on 16 vCPUs (AMD EPYC).", "PBEsol+U relaxation (28 atoms, 36 k-points, spin-polarised, 5 steps): 19 s on 16 vCPUs (AMD EPYC).", "PBEsol+U single point with band energies, 3 runs (28 atoms, 126 k-points, spin-polarised): from 36 s (bands at 15 k-points) to 58 s (bands at 93 k-points) on 16 vCPUs (AMD EPYC), summing to 2.2 min.", "PBEsol+U DFPT permittivity and Born charges with their ground state (28 atoms, 48 k-points, 192-point k-mesh for the field's response in a reduced basis, spin-polarised): 6.7 min on 16 vCPUs (AMD EPYC).", "phonopy, phonon spectrum and thermal properties from given force constants (28 atoms): 7 s on 4 vCPUs (AMD EPYC).", "phonopy, phonon density of states from given force constants (28 atoms): 4 s on 4 vCPUs (AMD EPYC).", "phonopy, phonon dispersion from given force constants (28 atoms): 2 s on 4 vCPUs (AMD EPYC).", "Together these used 96 vCPU-hours."]}}